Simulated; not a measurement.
{"formula": "CaP2O6", "space_group": "Cc", "property": "Bader charges", "method": {"name": "r²SCAN, with Bader's analysis of the density", "program": "our DFT code", "known_error": "In our tests on over 100 crystals, our DFT code's and VASP's mean charges of an element differed by 0.01 e in the median, and by about 0.3 e at most, in perchlorates, where our DFT code's match a calculation with all the electrons."}, "notes": ["Sites are numbered by element in the order of the structure's list, and are given only where an element's atoms differ by 0.05 e or more.", "A Bader charge is not an oxidation state: in a salt it's usually smaller, and in an alloy it also counts how the atoms share the space.", "Our own script averages the atoms' charges, and gives any maximum of the density on a bond between two like atoms of a non-metal or metalloid to those atoms.", "The remaining notes are on the crystal's structure and ground state.", "A real form can lie above another if it is made at high pressure or temperature. DFT can also misrank two forms, as r²SCAN puts rutile above anatase, and hcp Co above bcc.", "The gap in r²SCAN is typically 20 to 30% too narrow, by our tests."], "structure": {"cell": {"a": 13.694, "b": 20.015, "c": 6.757, "beta": 94.62}, "sites": [["Ca", "4a", 0, 0.0526, 0], ["Ca", "4a", -0.0005, 0.432, 0.508], ["Ca", "4a", 0.2429, 0.3096, 0.5157], ["Ca", "4a", 0.2569, 0.1919, 0.9923], ["P", "4a", 0.0733, 0.2939, 0.1738], ["P", "4a", 0.0854, 0.1681, 0.6642], ["P", "4a", 0.1696, 0.0703, 0.3736], ["P", "4a", 0.1854, 0.4452, 0.8353], ["P", "4a", 0.3173, 0.445, 0.1964], ["P", "4a", 0.3497, 0.0674, 0.6288], ["P", "4a", 0.4196, 0.1774, 0.3646], ["P", "4a", 0.4368, 0.3131, 0.8367], ["O", "4a", 0.0163, 0.2299, 0.2362], ["O", "4a", 0.0295, 0.3059, 0.951], ["O", "4a", 0.0558, 0.3516, 0.3047], ["O", "4a", 0.0768, 0.146, 0.873], ["O", "4a", 0.1029, 0.0159, 0.2922], ["O", "4a", 0.109, 0.4895, 0.9065], ["O", "4a", 0.1126, 0.1048, 0.5414], ["O", "4a", 0.1565, 0.2236, 0.6451], ["O", "4a", 0.1522, 0.3902, 0.6963], ["O", "4a", 0.1785, 0.2745, 0.1696], ["O", "4a", 0.2069, 0.1196, 0.2351], ["O", "4a", 0.2505, 0.4124, 0.0183], ["O", "4a", 0.2586, 0.0347, 0.502], ["O", "4a", 0.2658, 0.4856, 0.7288], ["O", "4a", 0.3183, 0.1124, 0.7867], ["O", "4a", 0.3172, 0.4007, 0.3732], ["O", "4a", 0.3396, 0.2787, 0.8297], ["O", "4a", 0.3515, 0.2301, 0.4209], ["O", "4a", 0.4037, 0.1073, 0.4674], ["O", "4a", 0.4174, 0.0121, 0.6981], ["O", "4a", 0.4175, 0.4629, 0.1406], ["O", "4a", 0.4217, 0.1623, 0.1483], ["O", "4a", 0.4393, 0.3802, 0.745], ["O", "4a", 0.4789, 0.3134, 0.0656]], "relaxed_in": "r²SCAN", "starting_structure": "a measured one from the Crystallography Open Database"}, "values": {"mean_charges_e": {"Ca": 1.7, "P": 3.89, "O": -1.58}, "charges_of_unlike_sites_e": {"O1": -1.63, "O2": -1.6, "O3": -1.56, "O4": -1.56, "O5": -1.56, "O6": -1.56, "O7": -1.63, "O8": -1.56, "O9": -1.56, "O10": -1.56, "O11": -1.56, "O12": -1.61, "O13": -1.6, "O14": -1.63, "O15": -1.56, "O16": -1.56, "O17": -1.56, "O18": -1.56, "O19": -1.63, "O20": -1.56, "O21": -1.56, "O22": -1.56, "O23": -1.55, "O24": -1.6}, "mean_basin_volumes_Å3": {"Ca": 12.3, "P": 2.8, "O": 16.2}}, "ground_state": {"method": "r²SCAN", "program": "our DFT code", "energy_above_hull_meV_per_atom": 18, "magnetic_order": "none"}, "notes_on_the_results": {"notes": ["The remaining notes are on the crystal's structure and ground state.", "The crystal lies 18 meV per atom above another structure of this formula, a measured one (COD 4000621) in space group Cc too but with its atoms arranged differently."]}, "run_times": {"this_property": ["Our DFT code, r²SCAN single point with Bader charges (72 atoms, 45 k-points): 2.1 min on 16 vCPUs (AMD EPYC)."]}}